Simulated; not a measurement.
{"formula": "TaVCo", "space_group": "Imma", "property": "magnetic ground state among collinear orders", "method": {"name": "r²SCAN", "program": "dft", "known_error": "On metals of V to Ni other than oxides and halides in our tests, it told rightly whether a magnet has a net moment or is an antiferromagnet in 82 of 96, made strong magnets' net moments 14% too large on average, and gave moments to 13 of 22 that have no magnetic order. Its competing phases and elements may have used any of our builds. Put on one zero, their energies agreed within 0.13 meV per atom in nine of ten, but about one magnetic run in fifty ended in another state."}, "notes": ["The moments are spins alone, and a site's is that within a sphere whose radius is about 0.4 of its atom's shortest bond.", "The values with spin–orbit coupling rest on a further run, with no atom moved and the spins started along c. All the others leave it out.", "r²SCAN puts the magnetic metals Cr, Fe and Co too low in energy beside many of their compounds, so one that has been made can seem unstable, most of all where that element is among its competing phases.", "Plain r²SCAN's moments in the antiferromagnetic metals that we tested were about right where the measured ones are large, but 1 to 2 μB too high where those are about 2 μB or less. Plain r²SCAN also gives moments, small or large, to many metals that have no magnetic order."], "caution": "Some of these results are doubtful; see the notes after them.", "values": {"magnetic_order": "antiferromagnetic", "kind_of_order_is_decided_in_this_method": false, "net_moment_μB_per_formula_unit": 0.0, "site_moments_μB": {"Co": [0.74, -0.74]}, "with_spin_orbit": {"sizes_of_spin_moments_μB": {"Co": 0.71}}, "without_it_on_the_same_k_points": {"sizes_of_spin_moments_μB": {"Co": 0.71}}, "list_of_orders": [{"order": "the ground state's order (spins opposed in all of the Co–Co pairs at 2.49 Å, all at 4.19 Å and none at 4.79 Å)", "energy_meV_per_magnetic_atom": -0.1}, {"order": "parallel spins", "energy_meV_per_magnetic_atom": 0}, {"order": "spins opposed in half of the Co–Co pairs at 2.49 Å, half at 4.19 Å and none at 4.79 Å", "energy_meV_per_magnetic_atom": 3.1}, {"order": "spins opposed in all of the Co–Co pairs at 2.49 Å, none at 4.19 Å and none at 4.79 Å", "energy_meV_per_magnetic_atom": 4.4}]}, "structure": {"cell": {"a": 4.794, "b": 4.978, "c": 6.864}, "sites": [["Ta", "4e", 0, 0.25, 0.6227], ["V", "4c", 0.25, 0.25, 0.25], ["Co", "4a", 0, 0, 0]], "relaxed_in": "r²SCAN", "starting_structure": "a calculated one from the Alexandria database"}, "ground_state": {"method": "r²SCAN", "program": "dft", "energy_above_hull_meV_per_atom": 27}, "notes_on_the_results": {"notes": ["By their coarse meshes of k-points, the list's energies can be several meV off.", "Another structure of this formula, one from OQMD in space group Amm2, lies 10 meV per atom below the crystal.", "The magnetic order is undecided, since the lowest states are too close to rank with confidence. One of them has a net moment of 0.8 μB per formula unit, and the values are for another. Spins are opposed in all of the Co–Co pairs at 2.49 Å. The spins form alternating (011) layers, 2.0 Å apart.", "This is the lowest state found from 11 collinear starts. The list's distances and energies, per Co, are from rougher runs with fewer k-points, on the structure relaxed from parallel spins. With the two compared states relaxed and with the full k-points, this state lies 1.2 meV per Co below parallel spins. The list leaves out further states, from +11.2 up."]}}